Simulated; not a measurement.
{"formula": "Y5Ir4Cu", "space_group": "P4/mmm", "property": "electric field gradients and quadrupole couplings", "method": {"name": "r²SCAN", "program": "dft", "known_error": "In our tests on 74 crystals, none a known magnet or with a U, 83 quadrupole couplings lay typically 10% from the measured ones, but small ones can be far off, and in four salts with nearly degenerate d orbitals Fe's Mössbauer splittings were mostly 1.6 to 3 times too large."}, "notes": ["Spin–orbit coupling is left out, which can move the gradients at and beside Ir. In our tests it moved some heavy elements' by next to nothing, and Bi's in Bi₂Se₃ by over half.", "The gradients are those of the magnetic state, whose order, uneven filling of the orbitals or slight distortion can give a site a gradient or an asymmetry that the structure's symmetry forbids."], "caution": "Some of these results are doubtful; see the notes after them.", "values": {"sites": null}, "structure": {"cell": {"a": 3.399, "c": 17.459}, "sites": [["Y", "1a", 0, 0, 0], ["Y", "2g", 0, 0, 0.1978], ["Y", "2g", 0, 0, 0.3949], ["Ir", "2h", 0.5, 0.5, 0.0993], ["Ir", "2h", 0.5, 0.5, 0.2989], ["Cu", "1d", 0.5, 0.5, 0.5]], "relaxed_in": "r²SCAN", "starting_structure": "a calculated one from the Alexandria database"}, "ground_state": {"method": "r²SCAN", "program": "dft", "energy_above_hull_meV_per_atom": 30, "magnetic_order": "antiferromagnetic", "kind_of_order_is_decided_in_this_method": false}, "notes_on_the_results": {"notes": ["The gradients are for atoms at rest. Vzz is the tensor's principal value of largest size, in 10²¹ V/m², and η its asymmetry. C_Q is the size of eQVzz/h, for ¹⁹¹Ir, which has spin 3/2 and Q = +816 mb (Stone, IAEA, INDC(NDS)-0833, 2021). A site's number counts its element's sites in the structure's order. None is given as a value, since a gradient at Ir didn't settle.", "The gradient at Ir1 didn't settle, since its Vzz of about +2.15 changes by 0.72 on a coarser mesh of k-points.", "The gradient at Ir2 didn't settle, since its Vzz of about +2.45 changes by 0.75 on a coarser mesh of k-points.", "Vzz at other sites: Y1 −1.08, Y2 −1.20, Y3 −1.72, Cu +0.62. Vzz at Cu is unsure, since it changes much with the k-points.", "At another element's site that isn't called unsure, a coarser mesh of k-points may change the gradient by up to a quarter, or by 0.04 × 10²¹ V/m² where it is small.", "The remaining notes are on the crystal's structure and ground state.", "The magnetic order is undecided, since the lowest states are too close to rank with confidence. DFT often gives a metal weak moments that the real one lacks, so this one's may not be real."]}, "run_times": {"this_property": ["r²SCAN single point with electric field gradients, 2 runs (10 atoms, spin-polarised, 800 eV cutoff): 3.1 min (1,014 k-points) and 21 min (1,944 k-points) on 16 vCPUs."]}}